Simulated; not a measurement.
{"formula": "Sr3PdBi2", "space_group": "Pnma", "property": "orbital make-up of the electronic states", "method": {"name": "r²SCAN+rVV10, with Löwdin's projections of the states", "program": "our DFT code", "known_error": "In our tests on 61 crystals, our DFT code and VASP agreed within 0.05 eV on a centre and 1 point on a share nine times in ten, but another choice of orbitals often changes a share by 10 to 60% of itself, and typically moves a centre by 0.1 eV, or by 0.3 for an early metal's d and 0.7 for a metal's p."}, "notes": ["Our DFT code projects the states on free atoms' orbitals, made orthogonal by Löwdin's method, and our own script averages over energy, so counts and shares are approximate.", "A shell's centre is the mean energy of the middle 80% of its filled states, over all its element's atoms, and its marks are the means around their 10% and 90% points. Its count includes its share of the bonds, so a formally empty shell has one too.", "Energies are from the valence-band top, and states are counted down to −12 eV, or −17 for Bi 6s and Bi 6p. A shell may have gaps between its marks, so its centre is a mean and needn't be a level. Weight in a distant band can pull a mark far out, and the centre too.", "The shares of the highest filled and the lowest empty state are means over any states that are degenerate with them. Those within 0.3 eV can differ, since a flatter band nearby can outweigh that state.", "The rest of the states lies in shells that aren't named, such as most elements' outer s, or in no orbital, as between the atoms. At the lowest empty state it is so large that the named shells are a poor description. Most metals' empty p shells aren't projected on, so their neighbours' counts and shares take in part of that weight.", "The empty d shell of Sr is projected on for the shares, and not for the counts.", "The d shell of Sr is wide enough to take in part of the neighbours' states, so its weight in the filled states can be too high.", "These states are calculated without spin–orbit coupling, which would split Bi 6p, and could mix or swap the make-up of the band edges.", "The remaining notes are on the crystal's structure and ground state.", "The ground state's band edges weren't searched for again with spin–orbit coupling, so its gap with that may be too wide. The ground state's two gaps alone don't show whether spin–orbit coupling has inverted the bands.", "Without spin–orbit coupling, the gap in r²SCAN+rVV10 of a compound of Pb, Bi or Po can be far wider than the real one, as it is in PbTe and Bi₂Te₃."], "structure": {"cell": {"a": 13.068, "b": 4.806, "c": 12.607}, "sites": [["Sr", "4c", 0.0531, 0.25, 0.1246], ["Sr", "4c", 0.2289, 0.25, 0.8002], ["Sr", "4c", 0.3837, 0.25, 0.05], ["Pd", "4c", 0.1239, 0.25, 0.3671], ["Bi", "4c", 0.3038, 0.25, 0.4969], ["Bi", "4c", 0.4894, 0.25, 0.8076]], "relaxed_in": "r²SCAN+rVV10", "starting_structure": "a calculated one from the Alexandria database"}, "values": {"filled_shells": {"Pd 4d": {"electrons_per_atom": 9.6, "centre_eV": -2.6, "lower_mark_eV": -3.3, "upper_mark_eV": -1.3}, "Bi 6s": {"electrons_per_atom": 1.8, "centre_eV": -10.56, "lower_mark_eV": -10.8, "upper_mark_eV": -9.2}, "Bi 6p": {"electrons_per_atom": 4.7, "centre_eV": -1.96, "lower_mark_eV": -3.5, "upper_mark_eV": -0.7}}, "shares_within_0.3_eV_of_the_valence_band_top_percent": {"Bi 6p": 49, "Sr 4d": 26, "Pd 4d": 22, "the rest": 3}, "shares_within_0.3_eV_of_the_conduction_band_bottom_percent": {"Sr 4d": 53, "Bi 6p": 12, "Pd 4d": 5, "Bi 6s": 4, "the rest": 26}, "shares_of_the_highest_filled_state_percent": {"Bi 6p": 52, "Sr 4d": 25, "Pd 4d": 20, "the rest": 2}, "shares_of_the_lowest_empty_state_percent": {"Bi 6s": 18, "Bi 6p": 15, "Sr 4d": 15, "Pd 4d": 12, "the rest": 40}}, "ground_state": {"method": "r²SCAN+rVV10", "program": "our DFT code", "energy_above_hull_meV_per_atom": 0, "magnetic_order": "none"}, "run_times": {"this_property": ["Our DFT code, r²SCAN+rVV10 single point with density of states, 2 runs (24 atoms, 54 k-points, 300-point k-mesh for the density of states): 2.3 to 2.4 min each on 16 vCPUs (Intel Xeon).", "Of these, the runs added for the analysis of the shells (methods run: r²SCAN+rVV10) used 36 vCPU-minutes.", "Of these, the runs added for the analysis of the band edges (methods run: r²SCAN+rVV10) used 38 vCPU-minutes.", "A calculation may also rest on runs that weren't added for it."]}}